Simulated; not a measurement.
{"material": "amorphous SiO₂/largely crystalline HfO₂ with an oxide layer of 50% C and 50% Gd", "family": "dipole layers between amorphous silica and largely crystalline hafnia", "design": {"dopant": "Gd", "codopant": "C", "share": 50}, "added_cations_1e14_per_cm2": {"C": 3.63, "Gd": 3.63}, "method": "Learned potentials made this structure. NEP89 quenched the two films, and PET-MAD relaxed them, and then, with every mass set to 25 u, melted the middle of the stack at 5000 K, held it at 3200 K for 4.5 ps, cooled it to 1400 K in 9 ps and then to 100 K, and relaxed it. r²SCAN in VASP at 420 eV (PAW, Γ point, dipole correction) then relaxed it for up to 12 steps, towards 0.12 eV/Å. Atoms tagged 0 stayed where the potentials put them, and those tagged 2 moved as one body. A threshold shift is the vacuum step of a blank, which is the same stack with a layer of HfO₂, less this stack's. The learned potential is poor for open 4f shells, so it melted Y in place of Gd, and only the DFT relaxation tells the two apart. There Gd is trivalent, with its 4f electrons held in the core, so their levels are left out of the gap. In trials with C alone, no chain of bonds joined the silica to the hafnia in 12 of 16 cells. The shift of such a cell is that of two separate faces with the oxide between them, and not of a bonded gate stack. About half of the carbon was free CO₂. Our DFT code has no PAW file of Eu, Gd or Yb with 4f in the core, so VASP calculated these cells. The undoped ones are our DFT code's.", "check_against_measurements": "This method missed its check: for six elements, differences between mean shifts were 0.32 V off, where 0.25 was allowed and predicting no change gives 0.44. That supports a large change's direction, and not its size. The other quantities are unchecked. No measured shift was compared for C. Measured with Gd alone, in other stacks: about −0.35 V from a cap of unknown dose, though +0.11 V without the gate's silicon overlayer (Caraveo-Frescas et al., Applied Physics Letters, 2012).", "limits": "There is no silicon channel, gate metal or fixed charge, and the layer was put at the interface by hand. The potentials have no explicit long-range electrostatics. PET-MAD's energies favour large dipoles more than r²SCAN's do, so it probably exaggerates differences between layers. The slab's free faces can set its gap. The melt's height is fixed by an assumed volume for each oxide, which the added thickness mostly repeats.", "note": "This is one small glass. Its step scatters from glass to glass by 0.6 to 1.2 V, depending on the layer, so only the mean of many is a prediction. A state's shares are of its weight inside VASP's PAW spheres, and another division would give other shares.", "zero_of_the_shifts": "The blank only adds HfO₂ to HfO₂, which should shift nothing, yet its vacuum step lies 0.26 ± 0.05 V from that of the stack with no layer, for an unknown cause. So the zero of these shifts is unsure by about that much, and those from the blank were mostly more negative than the measured ones.", "threshold_shift_of_all_cells_V": {"mean": -0.53, "standard_error": 0.09, "cells": 125, "mean_from_the_stack_with_no_layer": -0.276}, "r2SCAN": {"vacuum_step_hafnia_less_silica_eV": -0.815, "slab_gap_eV": 3.583, "highest_filled_state_shares": {"O": 0.93, "Si": 0.01, "Hf": 0.04, "C": 0.0, "Gd": 0.03}, "lowest_empty_state_shares": {"O": 0.14, "Si": 0.0, "Hf": 0.86, "C": 0.0, "Gd": 0.0}, "threshold_shift_V": -1.007, "largest_force_left_eV_per_angstrom": 0.848, "dopants": {"C": {"effective_coordination_number": 2.48, "oxygen_bond_angstrom": 1.229, "share_of_its_oxygens_on_Si": 0.1, "share_of_its_oxygens_on_Hf": 0.4}, "Gd": {"effective_coordination_number": 5.8, "oxygen_bond_angstrom": 2.313, "share_of_its_oxygens_on_Si": 0.41, "share_of_its_oxygens_on_Hf": 0.5}}, "Si_O_Si_bridges": 43, "oxygens_on_one_Si": 10, "O_O_bonds": 0}, "structure_from_the_learned_potentials": {"cell_angstrom": [10.5, 10.5, 30.0], "elements": "O O Si O O O O O O Si Si Si Si O O Si O Si O O O Si Si O O Si O O Si O O O O Si O Si Si O O Si O O O O O O O O Si O O O Si O O O O Si Si Si Si O Si Si O O O O O Si O O Hf O O Hf O Hf Hf O O O Hf Hf O O Hf O Hf O Hf O O O Hf O Hf O O O O O Hf O O O O O O O O O O O O O O O O Hf O O Hf Hf O O O Hf O O Hf Hf O O O Hf O O Hf Hf O Hf Hf Hf C C O Gd Gd O C O Gd O C O O O O O O O O O O Gd", "tags": "1100100101001000111011101110101010011110011010010110010101100001001110102121212121212111222222121111122122221112111121111112112222112222122121221111111111111111111111", "positions_angstrom": [[3.003, 1.934, 8.566], [4.395, 8.437, 10.134], [0.344, 5.976, 6.405], [9.718, 9.804, 5.594], [5.106, 1.737, 10.158], [4.152, 6.838, 8.092], [7.251, 0.693, 5.478], [8.216, 7.441, 11.34], [0.529, 8.757, 7.712], [6.312, 1.166, 11.047], [0.458, 9.596, 9.084], [3.5, 6.407, 6.665], [3.39, 5.085, 16.147], [6.832, 5.11, 6.955], [0.654, 3.058, 8.137], [5.507, 4.121, 6.824], [6.968, 0.08, 9.973], [9.138, 8.85, 11.488], [8.1, 5.604, 9.393], [6.113, 8.684, 8.098], [3.342, 1.818, 12.236], [4.23, 2.758, 9.3], [8.778, 5.96, 10.837], [4.323, 5.068, 6.208], [0.066, 8.365, 12.17], [0.984, 7.52, 11.124], [2.462, 5.502, 14.928], [5.189, 3.599, 8.332], [1.434, 1.988, 9.027], [5.562, 2.706, 5.952], [8.238, 4.843, 11.905], [8.28, 10.356, 7.681], [4.774, 4.667, 15.219], [6.818, 10.139, 8.364], [4.544, 0.043, 5.562], [4.015, 0.475, 12.73], [6.354, 4.304, 15.604], [4.886, 7.635, 12.679], [9.573, 9.438, 10.016], [5.759, 1.071, 6.115], [3.595, 9.379, 7.712], [2.109, 4.123, 12.519], [10.449, 6.268, 10.71], [9.48, 6.137, 7.335], [5.588, 0.318, 12.292], [8.721, 3.647, 7.685], [3.735, 7.748, 5.703], [1.449, 8.621, 9.982], [0.486, 8.895, 6.078], [7.107, 2.408, 11.764], [8.24, 9.634, 12.548], [1.92, 6.02, 6.883], [4.563, 8.34, 8.516], [6.943, 5.685, 16.179], [1.916, 9.595, 5.633], [3.47, 3.722, 10.354], [0.292, 7.362, 5.509], [3.8, 8.24, 11.636], [6.966, 3.912, 12.535], [8.717, 0.44, 6.21], [3.476, 9.358, 6.084], [0.119, 4.393, 5.926], [10.071, 3.192, 6.921], [2.509, 3.02, 11.489], [9.642, 1.796, 6.208], [0.574, 0.648, 8.708], [2.506, 7.141, 11.703], [3.245, 9.667, 12.187], [6.33, 3.182, 16.809], [8.234, 5.179, 7.822], [7.112, 3.8, 14.205], [5.866, 0.78, 7.711], [6.695, 5.993, 22.995], [8.529, 6.214, 18.782], [4.946, 7.106, 22.704], [8.42, 4.932, 20.335], [6.694, 4.62, 24.467], [5.16, 4.618, 20.404], [1.448, 3.329, 24.095], [7.659, 8.917, 18.639], [3.197, 4.62, 24.466], [6.623, 0.04, 20.809], [8.446, 8.58, 24.091], [3.222, 2.137, 18.183], [1.449, 9.835, 22.509], [1.362, 5.947, 18.871], [10.298, 7.247, 18.863], [10.351, 0.649, 20.837], [3.195, 5.993, 22.993], [3.195, 9.87, 24.467], [10.196, 0.746, 22.991], [10.196, 4.623, 24.468], [3.196, 2.179, 24.522], [6.696, 7.429, 24.52], [1.566, 9.696, 20.339], [1.447, 4.584, 22.512], [8.451, 9.436, 16.891], [1.729, 2.97, 19.328], [9.823, 2.28, 17.074], [3.187, 5.526, 20.733], [5.098, 5.932, 19.014], [8.444, 4.584, 22.513], [8.446, 3.329, 24.095], [10.216, 5.924, 20.871], [10.196, 2.181, 24.52], [3.195, 7.429, 24.518], [4.946, 1.858, 22.705], [10.196, 7.432, 24.519], [6.948, 3.643, 19.792], [9.794, 0.394, 15.847], [8.257, 1.437, 19.347], [8.444, 9.834, 22.507], [1.671, 8.445, 18.574], [10.158, 8.6, 20.326], [3.633, 6.405, 17.081], [3.182, 0.506, 20.837], [8.445, 7.109, 22.704], [4.586, 3.068, 19.302], [6.733, 5.862, 20.987], [6.514, 2.152, 18.49], [3.146, 8.452, 20.62], [4.989, 0.778, 18.582], [10.394, 1.795, 19.127], [6.696, 0.744, 22.995], [9.904, 2.975, 13.844], [1.712, 0.63, 18.659], [10.195, 9.872, 24.461], [1.447, 8.58, 24.092], [4.946, 9.831, 22.51], [1.447, 1.861, 22.704], [8.541, 10.063, 20.167], [1.271, 4.617, 20.363], [4.947, 4.582, 22.51], [6.697, 2.179, 24.521], [6.696, 9.87, 24.466], [4.946, 8.577, 24.094], [9.92, 3.54, 20.062], [8.446, 1.86, 22.704], [3.196, 0.744, 22.996], [3.329, 7.042, 19.023], [1.446, 7.109, 22.703], [4.783, 9.89, 20.19], [10.195, 5.995, 22.996], [4.947, 3.328, 24.093], [0.335, 2.307, 13.981], [9.248, 6.047, 14.865], [3.06, 0.804, 16.385], [6.911, 8.282, 13.524], [6.435, 7.063, 17.751], [1.244, 1.601, 14.133], [3.204, 0.127, 15.302], [3.075, 3.702, 16.988], [3.689, 5.408, 13.173], [5.551, 4.598, 12.306], [9.189, 1.321, 16.55], [2.547, 9.577, 15.126], [7.933, 1.076, 16.759], [4.814, 8.472, 18.73], [9.966, 8.123, 16.985], [8.7, 6.765, 14.115], [1.327, 2.285, 10.617], [9.844, 10.356, 18.371], [7.095, 8.611, 15.715], [9.851, 5.367, 15.559], [4.077, 0.547, 14.405], [1.167, 9.786, 16.967]]}, "structure_after_r2SCAN": {"cell_angstrom": [10.5, 10.5, 30.0], "elements": "O O Si O O O O O O Si Si Si Si O O Si O Si O O O Si Si O O Si O O Si O O O O Si O Si Si O O Si O O O O O O O O Si O O O Si O O O O Si Si Si Si O Si Si O O O O O Si O O Hf O O Hf O Hf Hf O O O Hf Hf O O Hf O Hf O Hf O O O Hf O Hf O O O O O Hf O O O O O O O O O O O O O O O O Hf O O Hf Hf O O O Hf O O Hf Hf O O O Hf O O Hf Hf O Hf Hf Hf C C O Gd Gd O C O Gd O C O O O O O O O O O O Gd", "tags": "1100100101001000111011101110101010011110011010010110010101100001001110102121212121212111222222121111122122221112111121111112112222112222122121221111111111111111111111", "positions_angstrom": [[3.018, 1.941, 8.56], [4.438, 8.502, 10.113], [0.344, 5.976, 6.405], [9.718, 9.804, 5.594], [5.166, 1.77, 10.128], [4.152, 6.838, 8.092], [7.251, 0.693, 5.478], [8.337, 7.404, 11.334], [0.529, 8.757, 7.712], [6.419, 1.209, 10.961], [0.458, 9.596, 9.084], [3.5, 6.407, 6.665], [3.388, 5.472, 15.747], [6.832, 5.11, 6.955], [0.654, 3.058, 8.137], [5.507, 4.121, 6.824], [7.036, 0.089, 9.933], [9.206, 8.841, 11.529], [8.132, 5.639, 9.37], [6.113, 8.684, 8.098], [3.358, 1.796, 12.238], [4.243, 2.759, 9.302], [8.916, 5.976, 10.761], [4.323, 5.068, 6.208], [0.181, 8.39, 12.136], [1.071, 7.569, 11.061], [2.439, 5.646, 14.492], [5.189, 3.599, 8.332], [1.442, 1.971, 8.998], [5.562, 2.706, 5.952], [8.461, 4.81, 11.788], [8.28, 10.356, 7.681], [4.817, 5.022, 14.867], [6.818, 10.139, 8.364], [4.544, 0.043, 5.562], [4.193, 0.519, 12.681], [6.418, 4.762, 15.192], [4.971, 7.581, 12.588], [9.601, 9.426, 10.035], [5.759, 1.071, 6.115], [3.595, 9.379, 7.712], [2.024, 4.067, 12.435], [10.567, 6.312, 10.605], [9.48, 6.137, 7.335], [5.719, 0.389, 12.182], [8.721, 3.647, 7.685], [3.735, 7.748, 5.703], [1.524, 8.687, 9.942], [0.486, 8.895, 6.078], [7.271, 2.436, 11.613], [8.298, 9.522, 12.63], [1.92, 6.02, 6.883], [4.563, 8.34, 8.516], [7.0, 6.288, 15.307], [1.916, 9.595, 5.633], [3.466, 3.698, 10.378], [0.292, 7.362, 5.509], [3.896, 8.285, 11.623], [7.121, 3.958, 12.308], [8.717, 0.44, 6.21], [3.476, 9.358, 6.084], [0.119, 4.393, 5.926], [10.071, 3.192, 6.921], [2.478, 2.938, 11.47], [9.642, 1.796, 6.208], [0.574, 0.648, 8.708], [2.594, 7.194, 11.607], [3.382, 9.699, 12.219], [6.504, 3.961, 16.594], [8.234, 5.179, 7.822], [7.174, 3.936, 13.978], [5.866, 0.78, 7.711], [6.783, 6.756, 22.298], [8.633, 6.871, 18.118], [5.034, 7.87, 22.007], [8.5, 5.651, 19.697], [6.782, 5.383, 23.77], [5.245, 5.284, 19.755], [1.536, 4.093, 23.398], [7.708, 9.544, 18.184], [3.285, 5.384, 23.769], [6.688, 0.839, 20.137], [8.534, 9.343, 23.394], [3.32, 2.592, 17.917], [1.537, 10.598, 21.811], [1.42, 6.613, 18.227], [10.398, 7.942, 18.249], [10.447, 1.351, 20.195], [3.283, 6.756, 22.295], [3.284, 10.633, 23.77], [10.284, 1.51, 22.294], [10.284, 5.386, 23.77], [3.284, 2.943, 23.824], [6.784, 8.192, 23.823], [1.615, 10.374, 19.664], [1.536, 5.347, 21.814], [8.374, 10.076, 16.391], [1.822, 3.541, 18.986], [9.667, 2.872, 16.521], [3.27, 6.272, 20.065], [5.059, 6.38, 18.211], [8.532, 5.348, 21.815], [8.534, 4.092, 23.397], [10.29, 6.656, 20.206], [10.284, 2.944, 23.822], [3.283, 8.192, 23.82], [5.034, 2.621, 22.007], [10.284, 8.195, 23.822], [7.049, 4.325, 19.32], [9.512, 1.02, 15.246], [8.392, 2.16, 18.885], [8.532, 10.597, 21.81], [1.693, 9.126, 17.911], [10.259, 9.296, 19.716], [3.504, 6.929, 16.461], [3.288, 1.23, 20.047], [8.534, 7.872, 22.006], [4.734, 3.524, 19.012], [6.782, 6.655, 20.252], [6.604, 2.714, 18.134], [3.197, 9.164, 19.944], [5.094, 1.313, 18.0], [10.422, 2.503, 18.51], [6.784, 1.507, 22.297], [10.207, 3.701, 13.793], [1.63, 1.299, 18.041], [10.283, 10.636, 23.763], [1.535, 9.343, 23.394], [5.034, 10.594, 21.813], [1.536, 2.624, 22.007], [8.638, 10.744, 19.582], [1.351, 5.31, 19.711], [5.035, 5.345, 21.812], [6.785, 2.942, 23.823], [6.785, 10.634, 23.769], [5.034, 9.34, 23.396], [9.998, 4.34, 19.261], [8.534, 2.623, 22.006], [3.284, 1.507, 22.298], [3.383, 7.666, 18.334], [1.534, 7.872, 22.005], [4.883, 10.482, 19.566], [10.283, 6.758, 22.298], [5.035, 4.092, 23.396], [0.579, 3.008, 14.128], [9.828, 6.303, 14.946], [3.281, 1.206, 16.141], [7.038, 7.9, 13.549], [6.602, 7.584, 17.271], [1.374, 2.228, 14.536], [3.51, 0.405, 15.188], [3.184, 4.162, 16.713], [3.754, 5.38, 12.776], [5.741, 4.668, 11.981], [8.976, 1.927, 16.032], [2.817, 9.862, 15.01], [7.739, 1.681, 16.37], [4.971, 8.978, 18.19], [9.935, 8.809, 16.407], [9.34, 6.866, 14.038], [1.335, 2.192, 10.592], [9.807, 11.013, 17.785], [7.053, 8.96, 15.468], [10.301, 5.75, 15.847], [4.448, 0.71, 14.309], [1.077, 10.526, 16.276]]}, "run_times": ["melt and quench of 2 cells with the learned potential PET-MAD, 64 runs (166 atoms): 3,452 to 7,091 s each on 4 vCPUs (AMD EPYC).", "r²SCAN relaxation in VASP, 126 runs (166 atoms): 1,033 to 8,499 s each on 16 vCPUs (AMD EPYC, Intel Xeon).", "HSE06 single point in VASP, 4 runs (166 atoms): 1,476 to 3,916 s each on 16 vCPUs (AMD EPYC)."]}